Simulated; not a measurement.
{"formula": "La5Sn3C", "space_group": "P6_3/mcm", "property": "phonon-limited electrical resistivity", "method": {"name": "An attempt at harmonic phonons and their coupling to each spin's electrons by linear response in PBEsol, without spin–orbit coupling", "program": "dft", "known_error": "It leaves out magnons and disorder of the spins, and in our tests it gave 0.24 to 0.79 times the measured resistivities of seven magnets that are ordered at 300 K, and Fe's current a polarisation of 21%, against 77% measured in a film (arXiv:2412.20531)."}, "notes": ["It's in PBEsol since we don't run r²SCAN's linear response on magnets."], "caution": "The crystal's structure or ground state is in some doubt; see the notes after the results.", "structure": {"cell": {"a": 9.503, "c": 7.036}, "sites": [["La", "4d", "1/3", "2/3", 0], ["La", "6g", 0.2126, 0, 0.25], ["Sn", "6g", 0.5858, 0, 0.25], ["C", "2b", 0, 0, 0]], "relaxed_in": "r²SCAN", "starting_structure": "a calculated one from the Materials Project"}, "values": {"resistivity_300K_microohm_cm": null}, "ground_state": {"method": "r²SCAN", "program": "dft", "energy_above_hull_meV_per_atom": 47, "magnetic_order": "ferromagnetic"}, "notes_on_the_results": {"notes": ["No value is given. PBEsol loses its moments, so the response would be of another state than the ground state's. Either state may be the real one.", "The remaining notes are on the crystal's structure and ground state.", "DFT often gives a metal weak moments that the real one lacks, so this one's may not be real."]}, "run_times": {"this_property": ["PBEsol single point, 2 runs (18 atoms): 29 s (36 k-points, spin-polarised) and 39 s (216 k-points) on 4 vCPUs (AMD EPYC).", "PBEsol single point (18 atoms, 216 k-points, spin-polarised): 32 s on 16 vCPUs (AMD EPYC).", "PBEsol relaxation (18 atoms, 96 k-points, 6 steps): 17 s on 16 vCPUs (AMD EPYC).", "Together these used 18 vCPU-minutes."]}}